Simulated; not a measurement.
{"formula": "InSnO2F", "space_group": "P4mm", "property": "one free layer's structure and bands, and the energy to peel it off the crystal", "method": {"name": "r²SCAN+rVV10", "program": "dft", "known_error": "In our tests its exfoliation energies lay within the wide scatter of measurements for three crystals and 35% under the one measurement for a fourth, the gaps of 11 monolayers were on average a fifth narrower than tunnelling spectra give on a substrate (which itself narrows them), and the ionisation energies of three dichalcogenides were within 0.15 eV of the usual values on a substrate, so that with the narrow gaps their affinities came out 0.4 to 0.6 eV too large, while wide-gap BN's ionisation energy was 1.5 eV too small."}, "notes": ["Energies are for each Å² that the layer has in the crystal.", "A layer's two faces differ, and the crystal's layers all point one way, so the free layer's energy includes that of the field across it, which the crystal lacks.", "The layer is polar, so its ionisation energies and affinities are for its lower face and then its upper one, by the heights in its structure.", "The layer's values leave out spin–orbit coupling.", "The layer was relaxed with about 14 Å of vacuum between its images, keeping its symmetry, and wasn't tested for distortions or unstable vibrations. Its cell is converged to about 0.3% by its stress, with any steps made between relaxations in fixed cells.", "The space group and the ground state are the bulk crystal's, as are the sizes of the errors in the later notes, though their warnings about the method hold for the layer too.", "The remaining notes are on the crystal's structure and ground state.", "The gap of an oxide of Zn, Cd, In or tetravalent Sn in r²SCAN+rVV10 is often half the real one."], "caution": "Some of these results are doubtful; see the notes after them.", "values": {"exfoliation_energy_meV_per_Å2": 68.8, "exfoliation_energy_meV_per_atom": 217, "exfoliation_energy_without_relaxing_the_layer_meV_per_Å2": 98.8, "layer_band_gap_eV": 3.18, "layer_gap_is_direct": false, "layer_least_direct_gap_eV": 3.88, "layer_valence_top_at": "X", "layer_conduction_bottom_at": "Γ", "layer_ionisation_energy_eV": [9.94, 6.05], "layer_electron_affinity_eV": [6.76, 2.86], "layer_step_in_vacuum_level_eV": 3.9, "layer_magnetic_order": "none", "layer_thickness_between_outermost_nuclei_Å": 4.01, "layer_strain_when_freed_percent": -2.6, "layer_spacing_in_the_crystal_Å": 4.83, "shortest_contact_between_layers_Å": 2.79}, "structure": {"free_layer": {"layer_group_in_its_standard_setting": "p4mm", "cell": {"a": 3.864, "b": 3.864, "gamma": 90.0}, "columns": ["element", "x", "y", "height_Å"], "atoms": [["In", 0.0, 0.0, -0.087], ["Sn", 0.5, 0.5, 2.004], ["O", 0.0, 0.5, 0.881], ["O", 0.5, 0.0, 0.881], ["F", 0.0, 0.0, -2.004]], "relaxed_in": "r²SCAN+rVV10"}, "bulk_crystal": {"cell": {"a": 3.966, "c": 4.829}, "sites": [["In", "1a", 0, 0, 0], ["Sn", "1b", 0.5, 0.5, 0.3931], ["O", "2c", 0.5, 0, 0.1491], ["F", "1a", 0, 0, 0.5771]], "relaxed_in": "r²SCAN+rVV10", "starting_structure": "a calculated one from the Open Quantum Materials Database"}}, "ground_state": {"method": "r²SCAN+rVV10", "program": "dft", "energy_above_hull_meV_per_atom": 100, "magnetic_order": "none"}, "notes_on_the_results": {"notes": ["Where the edges lie is less sure than the gap, since other valleys may come close.", "The layer's gap in HSE06 isn't given, since that is set up only for a layer with a gap of its own whose two faces' vacuum levels differ by under 0.5 eV.", "In the DFT code's r²SCAN+rVV10, with no dipole correction, the layer's gap is 3.13 eV with spin–orbit coupling and 3.14 eV without. Without the dipole correction, the field of the layer's images can move both these results, so neither can be set against the 3.18 eV that it has with that correction.", "The gap with spin–orbit coupling isn't given as a value, since its run lacks a dipole correction.", "The shortest contact between the crystal's layers is In–F, which may be partly a chemical bond, unlike those in the van der Waals crystals of our tests.", "The longer bonds between the layers would make the crystal count as three-dimensional if all were about 0.1 Å shorter, so calling it layered says little about how firmly the layers hold."]}, "run_times": {"this_property": ["r²SCAN+rVV10 single point, 5 runs (5 atoms): from 6 s to 10 s (both of those: 6×6×6 k-mesh) on 4 vCPUs (AMD EPYC), summing to 40 s.", "r²SCAN+rVV10 relaxation in a fixed cell, 4 runs (5 atoms, 36 k-points, cell with vacuum, 5 steps): 13 to 15 s each on 4 vCPUs (AMD EPYC), summing to 54 s.", "r²SCAN+rVV10 single point with band energies, 4 runs (5 atoms, 36 k-points): from 7 s (bands at 15 k-points, cell with vacuum) to 13 s (bands at 40 k-points) on 4 vCPUs (AMD EPYC), summing to 39 s.", "r²SCAN+rVV10+SOC single point with band energies (5 atoms, 32 k-points, bands at 11 k-points, cell with vacuum): 15 s on 4 vCPUs (AMD EPYC).", "Together these used 9.9 vCPU-minutes."]}}